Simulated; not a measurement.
{"material": "amorphous SiO₂/largely crystalline HfO₂ with an oxide layer of 50% Al and 50% Tc", "family": "dipole layers between amorphous silica and largely crystalline hafnia", "design": {"dopant": "Tc", "codopant": "Al", "share": 50}, "added_cations_1e14_per_cm2": {"Al": 3.63, "Tc": 3.63}, "method": "Learned potentials made this structure. NEP89 quenched the two films, and PET-MAD relaxed them, and then, with every mass set to 25 u, melted the middle of the stack at 5000 K, held it at 3200 K for 4.5 ps, cooled it to 1400 K in 9 ps and then to 100 K, and relaxed it. r²SCAN at 500 eV (PAW, Γ point, dipole correction) then relaxed it for up to 12 steps, towards 0.12 eV/Å. Atoms tagged 0 stayed where the potentials put them, and those tagged 2 moved as one body. The undoped stacks' and crystalline oxides' values were calculated beforehand in the DFT code, with the same PAW files. A threshold shift is the vacuum step of a blank, which is the same stack with a layer of HfO₂, less this stack's. In trials with Tc alone, no chain of bonds joined the silica to the hafnia in 8 of 11 cells. The shift of such a cell is that of two separate faces with the oxide between them, and not of a bonded gate stack.", "check_against_measurements": "This method missed its check: for six elements, differences between mean shifts were 0.32 V off, where 0.25 was allowed and predicting no change gives 0.44. That supports a large change's direction, and not its size. The other quantities are unchecked. Measured with Al alone, in other stacks: +40 mV for each 10¹⁴/cm² (Suarez-Segovia et al., IEEE Electron Device Letters), and +0.12 V for 0.56 nm of its oxide (Zheng et al., IEEE Transactions on Electron Devices, 2022). No measured shift was compared for Tc.", "limits": "There is no silicon channel, gate metal or fixed charge, and the layer was put at the interface by hand. The potentials have no explicit long-range electrostatics. PET-MAD's energies favour large dipoles more than r²SCAN's do, so it probably exaggerates differences between layers. The slab's free faces can set its gap. The melt's height is fixed by an assumed volume for each oxide, which the added thickness mostly repeats.", "note": "This is one small glass. Its step scatters from glass to glass by 0.6 to 1.2 V, depending on the layer, so only the mean of many is a prediction. A state's shares are as the DFT code divides it among the atoms, and another division would give other shares.", "zero_of_the_shifts": "The blank only adds HfO₂ to HfO₂, which should shift nothing, yet its vacuum step lies 0.26 ± 0.05 V from that of the stack with no layer, for an unknown cause. So the zero of these shifts is unsure by about that much, and those from the blank were mostly more negative than the measured ones.", "r2SCAN": {"vacuum_step_hafnia_less_silica_eV": -1.804, "slab_gap_eV": 1.206, "highest_filled_state_shares": {"Si": 0.02, "O": 0.95, "Hf": 0.01, "Tc": 0.02, "Al": 0.0}, "lowest_empty_state_shares": {"Si": 0.0, "O": 0.46, "Hf": 0.03, "Tc": 0.51, "Al": 0.0}, "threshold_shift_V": -0.113, "largest_force_left_eV_per_angstrom": 0.267, "dopants": {"Al": {"effective_coordination_number": 4.24, "oxygen_bond_angstrom": 1.807, "share_of_its_oxygens_on_Si": 0.25, "share_of_its_oxygens_on_Hf": 0.56}, "Tc": {"effective_coordination_number": 4.16, "oxygen_bond_angstrom": 1.743, "share_of_its_oxygens_on_Si": 0.11, "share_of_its_oxygens_on_Hf": 0.33}}, "Si_O_Si_bridges": 45, "oxygens_on_one_Si": 6, "O_O_bonds": 0}, "structure_from_the_learned_potentials": {"cell_angstrom": [10.5, 10.5, 30.0], "elements": "Si Si O O Si O Si O O O O O Si O O O Si O O O O Si O O Si O O O O O Si O O O O O O Si O O Si O O O Si O O O O O O Si O Si O O O Si O Si Si O Si Si Si Si Si O Si O Si O O O O Hf O Hf O O Hf O O Hf Hf Hf O Hf Hf O Hf O O O O O O O O Hf Hf O O O Hf Hf O Hf O O O O O Hf O O Hf Hf O O O Hf O O O O O Hf O O O Hf Hf O O O O Hf Hf Hf O O O O O Tc O O Tc O O O O Al O Al O O O O Tc O O Al O O Tc O Al O O O", "tags": "1110110010101001010011110011100110001110111001110010000001111010000001102221222211111211211112222121222122122211211222111121112111222122112121211111111111111111111111111111", "positions_angstrom": [[9.481, 7.066, 11.202], [9.721, 4.168, 11.252], [9.654, 7.755, 9.75], [8.092, 8.083, 7.618], [0.078, 2.34, 8.896], [7.924, 6.559, 11.178], [3.524, 4.917, 7.644], [3.116, 3.634, 6.699], [9.638, 0.264, 11.8], [4.098, 6.416, 5.152], [4.228, 3.582, 11.332], [0.769, 2.7, 5.723], [2.389, 9.199, 14.084], [2.774, 8.664, 6.122], [2.64, 6.227, 7.285], [7.704, 1.48, 9.602], [5.498, 5.743, 5.784], [0.111, 3.188, 10.299], [1.29, 6.825, 5.196], [4.812, 10.078, 5.716], [5.428, 10.321, 9.963], [5.088, 4.967, 11.542], [10.352, 5.679, 11.168], [3.261, 1.33, 10.182], [6.309, 0.128, 5.91], [5.06, 5.32, 7.29], [6.22, 4.571, 12.632], [4.162, 6.334, 11.756], [3.375, 4.184, 9.098], [6.863, 2.955, 7.353], [2.055, 2.389, 6.679], [5.261, 2.341, 9.078], [3.516, 8.358, 13.282], [10.346, 6.828, 7.537], [1.585, 2.335, 8.237], [8.13, 5.674, 8.631], [8.583, 8.7, 16.688], [10.219, 9.639, 12.872], [1.364, 9.783, 12.983], [6.619, 6.899, 5.728], [8.821, 0.444, 10.324], [10.076, 0.821, 9.309], [3.386, 8.979, 10.682], [3.594, 10.123, 8.151], [2.75, 7.057, 5.891], [8.202, 4.038, 10.597], [5.878, 5.271, 10.123], [5.303, 1.233, 14.772], [6.418, 1.572, 5.151], [9.166, 7.465, 5.296], [6.211, 0.344, 12.407], [3.431, 10.082, 6.544], [10.021, 4.987, 5.786], [7.791, 7.989, 6.011], [2.642, 0.963, 6.181], [6.151, 4.342, 5.177], [6.517, 0.387, 7.495], [4.161, 7.987, 11.81], [9.898, 8.119, 12.322], [3.827, 10.319, 9.759], [3.966, 2.836, 9.902], [9.66, 3.036, 7.706], [7.468, 5.392, 10.107], [9.029, 7.041, 8.457], [10.364, 6.546, 5.926], [6.956, 3.012, 5.72], [6.589, 1.735, 8.38], [8.534, 3.008, 5.324], [9.867, 3.431, 6.131], [9.346, 3.904, 12.789], [6.341, 9.803, 11.196], [7.341, 9.453, 5.458], [5.917, 7.464, 24.843], [8.309, 9.213, 22.836], [3.109, 0.463, 24.791], [5.245, 3.902, 19.372], [5.588, 2.214, 23.032], [9.726, 0.46, 23.321], [5.916, 0.464, 24.843], [3.059, 9.215, 22.834], [2.217, 7.236, 17.182], [3.518, 2.601, 16.113], [9.089, 3.99, 21.051], [2.745, 2.204, 20.746], [8.416, 2.08, 20.604], [7.06, 9.213, 24.421], [1.693, 7.483, 20.946], [5.569, 0.578, 19.642], [4.475, 7.464, 23.316], [9.04, 6.451, 18.902], [2.976, 9.161, 20.667], [9.175, 1.491, 18.852], [9.52, 0.501, 21.294], [5.588, 5.713, 23.031], [3.059, 2.215, 22.834], [0.667, 0.46, 24.847], [3.059, 5.717, 22.834], [3.264, 5.742, 16.214], [8.357, 3.965, 24.795], [8.257, 5.841, 20.712], [1.812, 5.711, 24.421], [5.916, 3.965, 24.845], [0.337, 9.212, 23.033], [1.745, 3.892, 20.603], [7.062, 5.713, 24.422], [1.812, 2.212, 24.421], [7.061, 7.739, 20.575], [7.061, 2.213, 24.422], [0.667, 3.962, 24.849], [3.107, 3.964, 24.79], [4.217, 7.4, 21.158], [6.585, 6.805, 17.69], [8.308, 2.215, 22.837], [0.26, 7.502, 19.443], [9.912, 9.361, 19.307], [3.108, 7.464, 24.792], [9.724, 7.461, 23.322], [4.476, 3.965, 23.317], [4.156, 5.696, 19.197], [6.518, 5.302, 20.036], [6.968, 0.442, 21.089], [2.72, 5.658, 20.651], [0.336, 5.712, 23.035], [4.075, 2.175, 19.227], [2.35, 0.663, 17.5], [1.662, 6.12, 18.779], [0.336, 2.212, 23.036], [5.461, 7.334, 19.452], [4.252, 3.938, 21.17], [4.15, 0.475, 21.215], [0.668, 7.462, 24.846], [1.813, 9.21, 24.42], [9.724, 3.961, 23.322], [9.534, 7.479, 21.191], [8.358, 7.464, 24.796], [8.358, 0.462, 24.794], [1.753, 0.471, 20.121], [8.295, 9.405, 20.684], [4.476, 0.465, 23.318], [8.545, 0.142, 17.494], [5.587, 9.214, 23.031], [5.729, 6.292, 15.121], [8.308, 5.716, 22.836], [3.122, 10.435, 14.944], [6.628, 2.446, 19.619], [5.018, 6.05, 16.592], [4.617, 9.223, 19.463], [7.688, 1.012, 15.904], [6.82, 0.663, 14.264], [5.014, 0.548, 17.303], [5.394, 4.449, 17.248], [8.004, 3.778, 17.691], [0.238, 7.571, 17.179], [7.633, 3.656, 13.117], [1.943, 8.797, 18.729], [8.337, 7.11, 17.376], [7.833, 9.643, 10.552], [1.661, 8.396, 15.329], [5.73, 8.379, 11.698], [6.993, 9.496, 14.381], [3.612, 0.96, 16.378], [9.781, 9.634, 14.419], [8.907, 5.898, 16.161], [0.899, 10.333, 18.63], [7.449, 3.918, 14.929], [4.293, 7.62, 17.407], [8.636, 4.157, 16.185], [7.198, 9.941, 18.836], [10.324, 8.917, 15.965], [0.049, 10.371, 17.034], [7.798, 1.893, 13.393], [10.056, 3.3, 15.951]]}, "structure_after_r2SCAN": {"cell_angstrom": [10.5, 10.5, 30.0], "elements": "Si Si O O Si O Si O O O O O Si O O O Si O O O O Si O O Si O O O O O Si O O O O O O Si O O Si O O O Si O O O O O O Si O Si O O O Si O Si Si O Si Si Si Si Si O Si O Si O O O O Hf O Hf O O Hf O O Hf Hf Hf O Hf Hf O Hf O O O O O O O O Hf Hf O O O Hf Hf O Hf O O O O O Hf O O Hf Hf O O O Hf O O O O O Hf O O O Hf Hf O O O O Hf Hf Hf O O O O O Tc O O Tc O O O O Al O Al O O O O Tc O O Al O O Tc O Al O O O", "tags": "1110110010101001010011110011100110001110111001110010000001111010000001102221222211111211211112222121222122122211211222111121112111222122112121211111111111111111111111111111", "positions_angstrom": [[9.524, 7.134, 11.15], [9.781, 4.215, 11.246], [9.685, 7.806, 9.702], [8.092, 8.083, 7.618], [0.075, 2.331, 8.857], [7.958, 6.652, 11.148], [3.524, 4.917, 7.644], [3.116, 3.634, 6.699], [9.572, 0.402, 11.609], [4.098, 6.416, 5.152], [4.258, 3.649, 11.326], [0.769, 2.7, 5.723], [2.337, 9.508, 13.85], [2.774, 8.664, 6.122], [2.64, 6.227, 7.285], [7.698, 1.548, 9.583], [5.498, 5.743, 5.784], [0.06, 3.192, 10.256], [1.29, 6.825, 5.196], [4.812, 10.078, 5.716], [5.419, 10.327, 9.872], [5.052, 5.077, 11.515], [10.373, 5.733, 11.101], [3.275, 1.375, 10.187], [6.309, 0.128, 5.91], [5.06, 5.32, 7.29], [6.198, 4.783, 12.607], [4.081, 6.414, 11.72], [3.37, 4.203, 9.106], [6.863, 2.955, 7.353], [2.055, 2.389, 6.679], [5.278, 2.371, 9.09], [3.437, 8.523, 13.19], [10.346, 6.828, 7.537], [1.585, 2.335, 8.237], [8.13, 5.674, 8.631], [8.306, 9.314, 16.381], [10.177, 9.807, 12.644], [1.302, 10.03, 12.738], [6.619, 6.899, 5.728], [8.783, 0.462, 10.17], [10.043, 0.805, 9.159], [3.352, 9.042, 10.637], [3.594, 10.123, 8.151], [2.75, 7.057, 5.891], [8.155, 4.131, 10.762], [5.863, 5.38, 10.104], [5.094, 1.84, 14.351], [6.418, 1.572, 5.151], [9.166, 7.465, 5.296], [6.211, 0.395, 12.223], [3.431, 10.082, 6.544], [10.021, 4.987, 5.786], [7.791, 7.989, 6.011], [2.642, 0.963, 6.181], [6.151, 4.342, 5.177], [6.517, 0.387, 7.495], [4.115, 8.062, 11.755], [9.96, 8.226, 12.226], [3.814, 10.366, 9.732], [3.988, 2.875, 9.909], [9.66, 3.036, 7.706], [7.454, 5.469, 10.117], [9.029, 7.041, 8.457], [10.364, 6.546, 5.926], [6.956, 3.012, 5.72], [6.589, 1.735, 8.38], [8.534, 3.008, 5.324], [9.867, 3.431, 6.131], [9.468, 3.981, 12.793], [6.342, 9.791, 11.073], [7.341, 9.453, 5.458], [5.502, 8.176, 24.402], [7.894, 9.925, 22.394], [2.694, 1.175, 24.349], [4.865, 4.592, 18.924], [5.173, 2.926, 22.591], [9.311, 1.172, 22.88], [5.502, 1.176, 24.402], [2.645, 9.926, 22.392], [1.946, 7.766, 16.883], [3.167, 3.104, 15.511], [8.687, 4.704, 20.626], [2.371, 2.896, 20.296], [8.039, 2.794, 20.16], [6.646, 9.925, 23.979], [1.311, 8.171, 20.555], [5.216, 1.28, 19.203], [4.06, 8.175, 22.875], [8.646, 7.123, 18.489], [2.619, 9.839, 20.242], [8.81, 2.217, 18.427], [9.133, 1.202, 20.849], [5.173, 6.425, 22.59], [2.644, 2.926, 22.393], [0.252, 1.172, 24.405], [2.644, 6.428, 22.393], [3.008, 6.331, 15.791], [7.942, 4.676, 24.354], [7.836, 6.541, 20.287], [1.398, 6.422, 23.98], [5.502, 4.676, 24.404], [-0.077, 9.924, 22.592], [1.353, 4.562, 20.208], [6.647, 6.424, 23.98], [1.397, 2.923, 23.98], [6.669, 8.433, 20.156], [6.647, 2.924, 23.98], [0.252, 4.673, 24.408], [2.693, 4.675, 24.348], [3.834, 8.081, 20.694], [6.214, 7.454, 17.25], [7.894, 2.926, 22.396], [-0.119, 8.16, 19.048], [9.586, 10.052, 18.868], [2.694, 8.176, 24.351], [9.31, 8.173, 22.88], [4.061, 4.676, 22.876], [3.745, 6.403, 18.665], [6.089, 6.024, 19.609], [6.593, 1.154, 20.65], [2.335, 6.326, 20.225], [-0.078, 6.423, 22.593], [3.691, 2.885, 18.774], [2.194, 1.132, 16.989], [1.225, 6.7, 18.462], [-0.078, 2.924, 22.595], [5.089, 8.041, 19.02], [3.854, 4.662, 20.713], [3.775, 1.182, 20.768], [0.254, 8.173, 24.405], [1.399, 9.922, 23.979], [9.31, 4.673, 22.881], [9.13, 8.18, 20.758], [7.943, 8.176, 24.355], [7.943, 1.174, 24.353], [1.425, 1.15, 19.626], [7.93, 10.1, 20.258], [4.061, 1.177, 22.877], [8.302, 0.745, 17.178], [5.172, 9.926, 22.589], [5.456, 6.833, 14.708], [7.894, 6.427, 22.395], [3.113, 10.808, 14.552], [6.247, 3.167, 19.186], [4.725, 6.656, 16.179], [4.256, 9.926, 19.019], [7.472, 1.52, 15.559], [6.559, 1.024, 14.019], [4.843, 1.315, 16.903], [5.169, 5.07, 16.812], [7.918, 4.549, 17.449], [-0.043, 8.131, 16.842], [7.678, 3.858, 12.865], [1.634, 9.389, 18.339], [7.965, 7.722, 16.953], [7.823, 9.64, 10.406], [1.522, 8.877, 15.118], [5.7, 8.406, 11.631], [6.435, 9.899, 14.476], [3.45, 1.511, 15.889], [9.566, 9.94, 14.102], [8.504, 6.593, 15.674], [0.666, 10.939, 18.162], [7.574, 4.166, 14.712], [3.993, 8.277, 16.916], [8.582, 4.844, 15.939], [6.862, 10.592, 18.446], [10.049, 9.445, 15.688], [-0.194, 10.983, 16.612], [7.625, 2.107, 13.041], [10.166, 4.294, 15.887]]}, "run_times": ["melt and quench of 2 cells with the learned potential PET-MAD, 64 runs (172 atoms): 3,551 to 6,414 s each on 4 vCPUs (AMD EPYC, Intel Xeon).", "r²SCAN relaxation, 128 runs (172 atoms): 168 to 1,793 s each on 16 vCPUs (AMD EPYC, Intel Xeon).", "HSE06 single point, 2 runs (172 atoms): 1,101 to 1,253 s each on 16 vCPUs (AMD EPYC, Intel Xeon)."]}